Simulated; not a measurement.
{"material": "A free film of polar orthorhombic (Pca2₁) HfO2 with (100) faces, 2 layers of cations thick, at its crystal's own lattice, with 2 × (H2O taken up) on each face of the cell", "series": ["A free film of polar orthorhombic (Pca2₁) HfO2 with (100) faces, 2 layers of cations thick, at its crystal's own lattice, with both faces ended alike. What changes is the ending.", "A free film of polar orthorhombic (Pca2₁) HfO2 with (100) faces, at its crystal's own lattice, with 2 × (H2O taken up) on each face of the cell. What changes is the thickness.", "A free film of HfO2 with faces that come from the fluorite cube's {100}, 2 layers of cations thick, at its crystal's own lattice, with 2 × (H2O taken up) on each face of the cell. What changes is the phase and its face.", "A free film of a compound in the phase polar orthorhombic (Pca2₁) with (100) faces, 2 layers of cations thick, at its crystal's own lattice, with 2 × (H2O taken up) on each face of the cell. What changes is the compound."], "method": "Plane-wave PAW DFT in VASP 6.6.1, with static nuclei and a 600 eV cutoff, on a neutral periodic film of Hf4O12H8 with 14 Å of vacuum and a dipole correction. It was cut from the crystal's r²SCAN+rVV10 structure (indexed on a cell of 5.225, 5.015 and 5.038 Å at 90.0°, 90.0° and 90.0°), with a face of 5.015 × 5.038 Å at 90.0°. Energies are on a 2×2 k-mesh that is shifted off Γ. Levels are on a 2×2 one with Γ, which can miss a band's edge, and so are HSE06's energies, as differences from r²SCAN+rVV10's. One-shot HSE06 is HSE06's energy and levels on r²SCAN+rVV10's orbitals, without self-consistency. There is no vibrational energy, substrate or electrode. The learned potential PET-MAD, with an electrostatic term of ours, relaxed 543 arrangements of a face on 1 cut of the crystal, with the inside held, and then 48 whole films. It also relaxed 4 starts made from the forms that like films take at another thickness or strain, in a smaller cell or in a like compound. With steps from PET-MAD, r²SCAN+rVV10 relaxed 3 structures, and this is the lowest that keeps the phase. The others ended +0.01 and +0.08 eV from it. No larger cell was searched, and no other phase unless this film or a like one fell into it. Every atom was free, with no symmetry. The other functionals' values are single points on that structure and on its crystal's. By our own marks, a film keeps its phase if at most a twentieth of its middle layers' bonds break, as few are new, and as vectors they lie within 0.35 Å of the crystal's on average. A bond that moves by over 1.2 Å counts as broken.", "known_errors": ["r²SCAN+rVV10's adsorption energies of water, with no vibrations, against 10 heats measured on oxides' powders: 39% off on average (our mark is 25%), and 10 are too large in size; the changes between them are 59% off (mark 50%), and 26 of 33 go the right way. This missed our marks.", "r²SCAN+rVV10's adsorption energies of water and ammonia, with no vibrations, against 6 from thermal desorption off single faces of TiO2 and MgO: 24% off on average (our mark is 25%), and 5 are too large in size; the changes between them are 40% off (mark 50%), and 6 of 6 go the right way. This met our marks.", "r²SCAN+rVV10's surface energies with water, against 7 measured on powders: 62% off on average (our mark is 25%), and 0 are too large in size; the changes between them are 92% off (mark 50%), and 13 of 17 go the right way. This missed our marks.", "The crystals' ionisation energies in HSE06, one-shot or self-consistent, against 9 from photoemission on oxides and GaN: 7% off on average (our mark is 10%), and 3 are too large in size; the changes between them are 71% off (mark 50%), and 24 of 27 go the right way. This missed our marks.", "A search with twice the effort, from another seed, found a lower form, by over 0.02 J/m², in 3 of 34 films with an ending or moved ions that keep their phase. The largest gain was 0.09 J/m², or 8% of their mean surface energy.", "The records give the forms so found, but a film with no such start may have missed as much.", "With hydrogen on the faces, the levels depend on which of several nearly tied arrangements is lowest. In 33 of our first 94 watered films with several forms, those within 0.1 eV of each other differed by over 0.5 eV in the vacuum's step, and by up to 1.9 eV, or 30% of an ionisation energy.", "In PBEsol, Quantum ESPRESSO's energies for each area differ from VASP's by 1.1% on average, in 82 of our bare films.", "On average over the 348 of our bare HfO2 films that had both, one-shot HSE06 differs from self-consistent HSE06 by 0.3% in the energy for each area, +0.05 eV (+0.6%) in the ionisation energy and +0.13 eV (+2.5%) in the gap.", "Another code, our DFT code, with its own PAW files, puts the polar, antipolar and tetragonal crystals' r²SCAN+rVV10 energies over the monoclinic's within 2.1 meV per cation of VASP's, and within 3.5%."], "doubts": ["Some of these results are doubtful; see the notes after them."], "thickness_at_the_crystal's_density_nm": 0.52, "r²SCAN+rVV10_phase": "Of the 14 bonds that its middle has as cut, it has broken 0, and it has made 0 new. As vectors they lie 0.10 Å from the crystal's. The coordination there is 6.5. So it keeps its phase.", "energies": {"about": "The film's energy over that of its crystal and the gases, for the area of its two faces, so it's their mean. The cell takes up 4 H2O, as free molecules at 0 K.", "surface_energy_J_per_m2": {"r²SCAN+rVV10": -0.065, "r²SCAN": -0.103, "PBEsol": -0.182, "LDA": -0.488, "one-shot HSE06": 0.025, "HSE06": 0.019}, "the_compound's_usual_phase": "monoclinic (P2₁/c)", "the_film's_energy_over_that_phase's_crystal_and_the_gases_meV_per_cation": {"r²SCAN+rVV10": -6.2, "r²SCAN": -19.5, "PBEsol": -83.4, "LDA": -336.0, "one-shot HSE06": 91.4, "HSE06": 87.5}, "its_own_crystal's_part_of_that_meV_per_cation": {"r²SCAN+rVV10": 44.8, "r²SCAN": 61.7, "PBEsol": 60.0, "LDA": 48.6, "one-shot HSE06": 71.9, "HSE06": 72.4}, "coverage": "7.92 × (H2O taken up) per nm²", "energy_of_the_change_from_the_bare_film_eV": {"for": "each (H2O taken up)", "r²SCAN+rVV10": -1.417, "r²SCAN": -1.244, "PBEsol": -1.254, "LDA": -1.707, "one-shot HSE06": -1.007, "HSE06": -1.007, "methods_agree_on_the_sign": "yes"}}, "r²SCAN+rVV10_stress": {"about": "The film's stress beyond its crystal's, as the mean of its two faces. It's positive where a face would shrink, and x is along the cell's first axis.", "surface_stress_N_per_m": {"xx": 0.77, "yy": -1.21, "xy": -1.25}}, "r²SCAN+rVV10_polarisation": {"cations'_mean_shift_against_the_anions_along_x_y_and_the_normal_A": {"in_the_crystal": [0.0, -0.287, 0.0], "in_the_film's_middle": [-0.006, -0.285, 0.0]}, "about_that_shift": "The film's is only rough, and can be about 0.1 Å off. It's taken from the anions that are bonded to its middle cations, so it weighs them unevenly and takes in the next layers too."}, "levels_eV": {"the_top's_vacuum_over_the_bottom's": {"r²SCAN+rVV10": 0.0, "r²SCAN": 0.0, "PBEsol": 0.0, "LDA": 0.0, "HSE06": 0.0}, "about_the_edges": "Against the vacuum beside each face. The film's own edges are its last filled and first empty levels, wherever in the film they lie. The crystal's edges are those of the bulk, placed by the mean potential at the middle layers' cations, so they leave out surface states and confinement.", "the_film's_own_edges": {"r²SCAN+rVV10": {"top": {"ionisation_energy": 6.35, "electron_affinity": 1.09}, "bottom": {"ionisation_energy": 6.35, "electron_affinity": 1.09}, "gap": 5.25}, "one-shot HSE06": {"top": {"ionisation_energy": 7.12, "electron_affinity": 0.85}, "bottom": {"ionisation_energy": 7.12, "electron_affinity": 0.85}, "gap": 6.27}, "HSE06": {"top": {"ionisation_energy": 7.09, "electron_affinity": 0.89}, "bottom": {"ionisation_energy": 7.09, "electron_affinity": 0.89}, "gap": 6.2}}, "the_crystal's_edges": {"r²SCAN+rVV10": {"top": {"ionisation_energy": 6.1, "electron_affinity": 1.11}, "bottom": {"ionisation_energy": 6.1, "electron_affinity": 1.11}, "gap": 4.99}, "one-shot HSE06": {"top": {"ionisation_energy": 6.85, "electron_affinity": 0.61}, "bottom": {"ionisation_energy": 6.85, "electron_affinity": 0.61}, "gap": 6.24}, "HSE06": {"top": {"ionisation_energy": 6.84, "electron_affinity": 0.69}, "bottom": {"ionisation_energy": 6.84, "electron_affinity": 0.69}, "gap": 6.15}}}, "r²SCAN+rVV10_structure": {"about": "Coordinations are Hoppe's effective ones, with their weighted bond lengths. An anion's charge is Bader's, with its hydrogens'. A face's anions are those down to 1.2 Å under its outer layer of cations.", "space_group_within_0.05_A": "Pc", "its_cut_leaves_two_like_faces": true, "the_crystal": {"coordination": 6.8, "bond_A": 2.131, "bader_charge_e": 2.66, "anions": ["4 O on 3 cations at 2.10 Å, -1.32 e", "4 O on 4 cations at 2.17 Å, -1.34 e"]}, "layers_of_cations_from_the_top": {"coordination": [6.5, 6.5], "bond_A": [2.125, 2.125], "bader_charge_e": [2.65, 2.65]}, "spacings_between_them_A": [2.662], "their_changes_from_the_crystal's_percent": [1.9], "each_face's_anions_and_any_foreign_ones_inside": {"top": ["1 O on 2 cations at 2.01 Å, -1.26 e", "1 O on 3 cations at 2.13 Å, -1.34 e", "1 O on 4 cations at 2.17 Å, -1.32 e", "2 OH on 2 cations at 2.19 Å, -0.70 e", "1 OH2 on 1 cation at 2.30 Å, +0.02 e"], "bottom": ["1 O on 2 cations at 2.01 Å, -1.26 e", "1 O on 3 cations at 2.13 Å, -1.34 e", "1 O on 4 cations at 2.17 Å, -1.32 e", "2 OH on 2 cations at 2.19 Å, -0.70 e", "1 OH2 on 1 cation at 2.30 Å, +0.02 e"]}, "cell_A": [[5.015, 0.0, 0.0], [0.0, 5.038, 0.0], [0.0, 0.0, 21.5]], "fractional_positions": {"H": "0.9916 0.0068 0.6734; 0.5253 0.5563 0.6575; 0.8445 0.2696 0.6503; 0.2219 0.7395 0.6033; 0.2219 0.2395 0.3967; 0.8446 0.7696 0.3497; 0.5253 0.0564 0.3425; 0.9918 0.5068 0.3266", "O": "0.0226 0.1857 0.6593; 0.5880 0.4459 0.6240; 0.4674 0.9381 0.6107; 0.0712 0.6138 0.5955; 0.9238 0.1071 0.5331; 0.4568 0.4918 0.5077; 0.4568 0.9918 0.4923; 0.9238 0.6071 0.4670; 0.0712 0.1138 0.4045; 0.4674 0.4380 0.3893; 0.5880 0.9459 0.3760; 0.0226 0.6858 0.3407", "Hf": "0.2728 0.2375 0.5707; 0.7217 0.7468 0.5531; 0.7217 0.2468 0.4469; 0.2728 0.7375 0.4293"}}, "notes_on_the_results": {"doubts": ["Its polar shift is only rough, and can be off by up to 40% of the crystal's. It's taken from its middle cations' bonded anions alone, as the film is too thin or too rearranged for their whole cages.", "The bare film leaves this phase, so the energy of the change from it includes that, and is only rough. "]}, "run_times": ["a crystal's r²SCAN+rVV10 relaxation in VASP, with steps from PET-MAD (12 atoms): 430 s on 8 vCPUs (AMD EPYC).", "a search of the faces with the learned potential PET-MAD, 5 runs (12 to 24 atoms): 44 to 227 s each on 16 vCPUs (AMD EPYC, Intel Xeon).", "a film's r²SCAN+rVV10 relaxation in VASP, with steps from PET-MAD, 5 runs (12 atoms): 207 to 1,000 s each on 8 vCPUs (Intel Xeon).", "a film's r²SCAN+rVV10 relaxation in VASP, with steps from PET-MAD, 3 runs (24 atoms): 198 to 521 s each on 16 vCPUs (AMD EPYC, Intel Xeon).", "relaxations with the learned potential PET-MAD, 3 runs (12 to 24 atoms): 22 to 44 s each on 8 vCPUs (AMD EPYC).", "a film's single points in VASP, in r²SCAN+rVV10, r²SCAN, PBEsol and the LDA, with Bader's charges by critic2 (24 atoms): 226 s on 16 vCPUs (AMD EPYC).", "a film's one-shot HSE06 single point in VASP, after one in r²SCAN+rVV10, 2 runs (12 to 24 atoms): 96 to 114 s each on 16 vCPUs (AMD EPYC).", "a film's HSE06 single point in VASP, after one in r²SCAN+rVV10, 2 runs (12 to 24 atoms): 384 to 613 s each on 16 vCPUs (AMD EPYC).", "a crystal's single points in VASP, in r²SCAN+rVV10, r²SCAN, PBEsol and the LDA, with Bader's charges by critic2, 2 runs (12 atoms): 174 to 257 s each on 8 vCPUs (AMD EPYC).", "a crystal's one-shot HSE06 single point in VASP, after one in r²SCAN+rVV10, 3 runs (12 atoms): 95 to 135 s each on 8 vCPUs (AMD EPYC).", "a crystal's HSE06 single point in VASP, after one in r²SCAN+rVV10 (12 atoms): 544 s on 16 vCPUs (AMD EPYC).", "a crystal's HSE06 single point in VASP, after one in r²SCAN+rVV10, 2 runs (12 atoms): 583 to 599 s each on 32 vCPUs (AMD EPYC).", "a crystal's r²SCAN+rVV10 relaxation in VASP, with steps from PET-MAD (12 atoms): 473 s on 16 vCPUs (AMD EPYC).", "a crystal's single points in VASP, in r²SCAN+rVV10, r²SCAN, PBEsol and the LDA, with Bader's charges by critic2 (12 atoms): 176 s on 16 vCPUs (AMD EPYC).", "a film's single points in VASP, in r²SCAN+rVV10, r²SCAN, PBEsol and the LDA, with Bader's charges by critic2 (12 atoms): 175 s on 8 vCPUs (Intel Xeon).", "a molecule's r²SCAN+rVV10 relaxation in VASP, and its single points in the other functionals (3 atoms): 457 s on 16 vCPUs (AMD EPYC)."]}